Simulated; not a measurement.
{"formula": "K2TiSeS2", "space_group": "Cmcm", "property": "band gap", "method": {"name": "HSE06, without phonons or spin–orbit coupling, but for the values that name the coupling", "program": "dft", "known_error": "In our tests on 150 semiconductors to which it gave 1 to 4 eV, HSE06 missed the measured gap by 0.3 eV on average, and was up to about 1 eV too narrow in ionic ones."}, "notes": ["Coordinates of k are in the reciprocal axes of the conventional cell."], "values": {"band_gap_eV": 1.85, "gap_type": "direct", "valence_top_at": "zone-boundary point k = (1, 0, 0)", "conduction_bottom_at": "zone-boundary point k = (1, 0, 0)", "least_direct_gap_eV": 1.85, "band_gap_with_spin_orbit_eV": 1.85}, "structure": {"cell": {"a": 11.48, "b": 8.625, "c": 6.467}, "sites": [["K", "8g", 0.1609, 0.1747, 0.25], ["Ti", "4c", 0, 0.58, 0.25], ["Se", "4c", 0, 0.8517, 0.25], ["S", "8e", 0.3589, 0, 0]], "relaxed_in": "r²SCAN+rVV10", "starting_structure": "a calculated one from the Open Quantum Materials Database"}, "ground_state": {"method": "r²SCAN+rVV10", "program": "dft", "energy_above_hull_meV_per_atom": 0, "band_gap_eV": 1.21, "magnetic_order": "none"}, "notes_on_the_results": {"notes": ["Spin–orbit coupling doesn't change the gap in r²SCAN on this structure, and so is taken not to change HSE06's.", "The remaining notes are on the crystal's structure and ground state.", "The crystal's relaxation began in space group C2/c with 12 atoms in the primitive cell, and ended within 0.03 Å of the higher symmetry of space group Cmcm."]}, "run_times": {"this_property": ["HSE06 single point with band energies (12 atoms, 50 k-points, bands at 2 k-points): 17 s on 16 vCPUs (AMD EPYC).", "r²SCAN single point, 2 runs (12 atoms): 14 s (30 k-points) and 31 s (147 k-points) on 4 vCPUs (Intel Xeon).", "r²SCAN single point with band energies (12 atoms, 30 k-points, bands at 76 k-points): 36 s on 16 vCPUs (Intel Xeon).", "r²SCAN single point with band energies (12 atoms, 30 k-points, bands at 5 k-points): 15 s on 4 vCPUs (Intel Xeon).", "r²SCAN+SOC single point with band energies (12 atoms, 30 k-points, with a search for the band edges over many further k-points): 24 s on 16 vCPUs (Intel Xeon).", "Together these used 25 vCPU-minutes.", "Of these, the runs added for a study of the band edges with spin–orbit coupling (methods run: r²SCAN, r²SCAN+SOC) used 20 vCPU-minutes.", "A calculation may also rest on runs that weren't added for it."]}}